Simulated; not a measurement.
{"formula": "AcBr2F", "space_group": "R3m", "property": "Bader charges", "method": {"name": "r²SCAN+rVV10, with Bader's analysis of the density", "program": "our DFT code", "known_error": "In our tests on over 100 crystals, our DFT code's and VASP's mean charges of an element differed by 0.01 e in the median, and by about 0.3 e at most, in perchlorates, where our DFT code's match a calculation with all the electrons."}, "notes": ["A Bader charge is not an oxidation state: in a salt it's usually smaller, and in an alloy it also counts how the atoms share the space.", "Our own script averages the atoms' charges, and gives any maximum of the density on a bond between two like atoms of a non-metal or metalloid to those atoms.", "The values leave out spin–orbit coupling.", "The remaining notes are on the crystal's structure and ground state.", "The gap of a halide in r²SCAN+rVV10 is typically 25 to 35% too narrow, by our tests.", "With spin–orbit coupling a gap in r²SCAN+rVV10 is usually too narrow, so it needn't be nearer the real one than the gap without."], "structure": {"cell": {"a": 4.359, "c": 20.983}, "sites": [["Ac", "3a", 0, 0, 0], ["Br", "3a", 0, 0, 0.2384], ["Br", "3a", 0, 0, 0.428], ["F", "3a", 0, 0, 0.6665]], "relaxed_in": "r²SCAN+rVV10", "starting_structure": "a calculated one from the Alexandria database"}, "values": {"mean_charges_e": {"Ac": 2.29, "Br": -0.72, "F": -0.85}, "mean_basin_volumes_Å3": {"Ac": 22.7, "Br": 39.1, "F": 12.9}}, "ground_state": {"method": "r²SCAN+rVV10", "program": "our DFT code", "energy_above_hull_meV_per_atom": 14, "magnetic_order": "none"}, "notes_on_the_results": {"notes": ["The remaining notes are on the crystal's structure and ground state.", "The crystal's relaxation began in space group Cm with 4 atoms in the primitive cell, and ended within 0.03 Å of the higher symmetry of space group R3m."]}, "run_times": {"this_property": ["Our DFT code, r²SCAN+rVV10 single point with Bader charges (4 atoms, 375 k-points): 39 s on 4 vCPUs (Intel Xeon)."]}}